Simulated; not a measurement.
{"formula": "Y5Sn3Se", "space_group": "P6_3/mcm", "property": "magnetic moments under pressure", "method": {"name": "r²SCAN, from cells of slightly less and more volume with the shape and atoms relaxed, at 0 K", "program": "dft", "known_error": "In our tests of r²SCAN on three strongly magnetic metals, the net moment's fall with pressure was within 12% of the measured one in two of them, but three times too small in YFe₂, and in 29 crystals whose d ln m/d ln V was 1 or more, another meta-GGA found no magnetic order in half, and typically differed by a factor of two in the rest."}, "notes": ["The values leave out spin–orbit coupling."], "caution": "The crystal's structure or ground state is in some doubt; see the notes after the results.", "values": {"log_moment_slope_with_log_volume": null, "hydrostatic_bulk_modulus_GPa": 68.7}, "structure": {"cell": {"a": 9.085, "c": 6.772}, "sites": [["Y", "4d", "1/3", "2/3", 0], ["Y", "6g", 0.252, 0, 0.25], ["Sn", "6g", 0.6033, 0, 0.25], ["Se", "2b", 0, 0, 0]], "relaxed_in": "r²SCAN", "starting_structure": "a guess, made by putting other elements into another crystal's structure, and relaxing or resizing it with learned potentials"}, "ground_state": {"method": "r²SCAN", "program": "dft", "energy_above_hull_meV_per_atom": 0, "magnetic_order": "ferromagnetic", "kind_of_order_is_decided_in_this_method": false}, "notes_on_the_results": {"notes": ["With 2% less and more volume (steps of 0.02 in ln V), and the shape and atoms relaxed, in the same magnetic order, the pressure changes by +1.44 and −1.31 GPa, which is a bulk modulus of 68.7 GPa. Each 1% of volume changes a by 0.26% and c by 0.47%.", "The moments are too weak for a slope, at 0.045 μB per atom. From the squeezed cell to the stretched one, the integral of the spin density's size is 0.045, 0.045 and 0.095 μB per atom.", "The remaining notes are on the crystal's structure and ground state.", "The magnetic order is undecided, since the lowest states are too close to rank with confidence. DFT often gives a metal weak moments that the real one lacks, so this one's may not be real."]}, "run_times": {"this_property": ["r²SCAN relaxation in a fixed cell, 7 runs (18 atoms, 288 k-points, spin-polarised): from 51 s (2 steps) to 97 s (3 steps) on 16 vCPUs, summing to 7.9 min."]}}